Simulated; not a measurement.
{"formula": "Pr5Tl3", "space_group": "I4/mcm", "property": "Bader charges", "method": {"name": "r²SCAN, with Bader's analysis of the density", "program": "our DFT code", "known_error": "In our tests on ten compounds of lanthanides with 4f in the core, our DFT code's charge on the lanthanide was 0.03 to 0.08 e higher than VASP's, and no other element's differed by more."}, "notes": ["Sites are numbered by element in the order of the structure's list, and are given only where an element's atoms differ by 0.05 e or more.", "A Bader charge is not an oxidation state: in a salt it's usually smaller, and in an alloy it also counts how the atoms share the space.", "Our own script averages the atoms' charges, and gives any maximum of the density on a bond between two like atoms of a non-metal or metalloid to those atoms.", "The values leave out spin–orbit coupling.", "The remaining notes are on the crystal's structure and ground state.", "Pr is calculated as trivalent, with its 4f electrons held in the core, so their moment and levels are left out. Its PAW file is pslibrary's, regenerated with an added f projector that was set by agreement with VASP.", "The ground state's values with spin–orbit coupling are our DFT code's without it, plus the changes that VASP finds in r²SCAN, since our DFT code can't add it with our PAW files that hold 4f electrons in the core."], "caution": "Some of these results are doubtful; see the notes after them.", "values": {"mean_charges_e": null}, "structure": {"cell": {"a": 12.682, "c": 6.351}, "sites": [["Pr", "4b", 0, 0.5, 0.25], ["Pr", "16k", 0.0865, 0.2172, 0], ["Tl", "4a", 0, 0, 0.25], ["Tl", "8h", 0.1599, 0.6599, 0]], "relaxed_in": "r²SCAN", "starting_structure": "a calculated one from the Materials Project"}, "ground_state": {"method": "r²SCAN", "program": "our DFT code", "energy_above_hull_meV_per_atom": 0, "magnetic_order_without_4f_moments": "ferrimagnetic", "kind_of_order_is_decided_in_this_method": false}, "notes_on_the_results": {"notes": ["A run for this analysis departs from the ground state's: a moment differs by 0.68 μB. So one of the two isn't converged, or they are in different states. For that reason its figures, which follow, don't count as the crystal's values.", "Bader charges, in e, as each element's mean: Pr +1.09 and Tl −1.81.", "Where an element's atoms differ, their charges by site are: Pr1 +0.68, Pr2 +1.19, Tl1 −1.61 and Tl2 −1.91.", "The atoms' regions have mean volumes, in Å³, of: Pr 26.9 and Tl 40.3.", "The remaining notes are on the crystal's structure and ground state.", "The magnetic order is undecided, since the lowest states are too close to rank with confidence. DFT often gives a metal weak moments, outside its 4f shells, that the real one lacks, so this one's may not be real."]}, "run_times": {"this_property": ["Our DFT code, r²SCAN single point with Bader charges (16 atoms, 180 k-points, spin-polarised): 89 s on 16 vCPUs (AMD EPYC)."]}}